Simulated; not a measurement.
{"formula": "C7H3CdNO4", "space_group": "P2_1/c", "property": "relaxed structure and formation energy", "method": {"name": "r²SCAN+rVV10", "program": "dft", "known_error": "On molecular and organic crystals with hydrogen in our tests, none with a Hubbard U, it put 14 formation energies 0.1 eV per atom below their measured enthalpies, and made volumes 5% too small, on average. Its competing phases and elements may have used any of our builds. Put on one zero, their energies agreed within 0.13 meV per atom in nine of ten, but about one magnetic run in fifty ended in another state."}, "notes": ["The hull is built from a list of measured and predicted phases of these elements, in the same method. Most of those were relaxed by a learned potential and then loosely by DFT, which in a few left the potential's cell as it was.", "An organic compound can lie far above the hull and still keep, since its bonds change only over high barriers.", "The groups are judged by their atoms' distances, and leave out bonds to metals.", "A label such as C1 counts that element's sites, in the structure's order.", "The formation energy is relative to hcp Cd, graphite, O₂ molecules, N₂ molecules and H₂ molecules.", "Our list of phases has no other structure of this formula, so none was compared.", "The gap in r²SCAN+rVV10 is typically 20 to 30% too narrow, by our tests."], "structure": {"cell": {"a": 10.737, "b": 7.874, "c": 8.541, "beta": 113.14}, "sites": [["Cd", "4e", 0.1383, 0.1318, 0.4642], ["C", "4e", 0.0831, 0.7398, 0.4016], ["C", "4e", 0.2173, 0.7377, 0.8858], ["C", "4e", 0.2546, 0.0571, 0.869], ["C", "4e", 0.2923, 0.626, 0.3652], ["C", "4e", 0.3642, 0.5429, 0.8476], ["C", "4e", 0.4109, 0.6622, 0.3424], ["C", "4e", 0.4469, 0.6713, 0.831], ["O", "4e", 0.0061, 0.6249, 0.3193], ["O", "4e", 0.059, 0.6524, 0.9967], ["O", "4e", 0.2271, 0.107, 0.9912], ["O", "4e", 0.2618, 0.1516, 0.7537], ["N", "4e", 0.2555, 0.576, 0.8814], ["H", "4e", 0.3838, 0.0903, 0.3351], ["H", "4e", 0.4748, 0.5594, 0.334], ["H", "4e", 0.461, 0.1433, 0.6876]], "relaxed_in": "r²SCAN+rVV10", "before_relaxation": {"source": "a measured one from the Crystallography Open Database", "space_group": "P2_1/c", "cell": {"a": 10.721, "b": 7.726, "c": 8.678, "beta": 110.04}, "sites": [["Cd", "4e", 0.136, 0.1423, 0.4607], ["C", "4e", 0.0821, 0.7424, 0.3922], ["C", "4e", 0.215, 0.7305, 0.8704], ["C", "4e", 0.2523, 0.053, 0.8464], ["C", "4e", 0.2883, 0.6349, 0.3376], ["C", "4e", 0.3634, 0.5355, 0.8351], ["C", "4e", 0.3986, 0.6664, 0.3019], ["C", "4e", 0.4337, 0.6722, 0.7997], ["O", "4e", 0.0061, 0.6299, 0.3103], ["O", "4e", 0.0594, 0.6547, 0.9933], ["O", "4e", 0.2281, 0.0986, 0.9713], ["O", "4e", 0.2542, 0.1518, 0.7327], ["N", "4e", 0.2548, 0.5655, 0.8721], ["H", "4e", 0.3925, 0.0775, 0.3329], ["H", "4e", 0.448, 0.5769, 0.2798], ["H", "4e", 0.4911, 0.1475, 0.7266]]}}, "values": {"formation_energy_eV_per_atom": -0.524, "energy_above_hull_meV_per_atom": 211, "cohesive_energy_eV_per_atom": 5.43, "band_gap_eV": 3.42, "gap_is_direct": false, "least_direct_gap_eV": 3.45, "density_g_per_cm3": 2.78, "volume_Å3_per_atom": 10.38, "magnetic_order": "none", "covalent_groups_of_non_metals_per_formula_unit": {"C7H3NO4": 1}, "dimensions_of_bonding": 2, "is_polar": false, "nearest_neighbours_Å": {"C–H": 1.08, "C–O": 1.24, "C–N": 1.33, "C–C": 1.38, "Cd–O": 2.24}, "neighbours": {"Cd": "5 O at 2.24 to 2.45 Å and 1 N at 2.34 Å", "C1 and C3": "2 O at 1.24 to 1.27 Å (125 to 126° apart) and 1 C at 1.50 to 1.51 Å", "C2": "1 N at 1.34 Å and 2 C at 1.39 and 1.51 Å", "C4": "3 C (2 at 1.39 and 1 at 1.50 Å)", "C5": "1 H at 1.08 Å, 1 N at 1.33 Å and 1 C at 1.39 Å (N–C–C 122°)", "C6 and C7": "1 H at 1.08 Å and 2 C at 1.38 to 1.39 Å (C–C–C 118 to 120°)", "O1, O3 and O4": "1 C at 1.24 to 1.26 Å and 1 Cd at 2.24 to 2.31 Å (C–O–Cd 116 to 128°)", "O2": "1 C at 1.27 Å and 2 Cd at 2.28 and 2.45 Å", "N": "2 C at 1.33 and 1.34 Å (120° apart) and 1 Cd at 2.34 Å", "H1, H2 and H3": "1 C at 1.08 Å"}, "shortest_distances_of_other_pairs_Å": {"Cd–Cd": 3.86}, "lowest_mixture_of_other_formulas": [{"formula": "NH4CH2O2N", "space_group": "Ibam", "share_of_atoms": 0.344, "formation_energy_eV_per_atom": -0.731, "structure_is_from": "the Materials Project"}, {"formula": "C", "share_of_atoms": 0.344}, {"formula": "CdCO3", "space_group": "R-3c", "share_of_atoms": 0.312, "formation_energy_eV_per_atom": -1.547, "structure_is_from": "the Materials Project"}], "energy_above_that_mixture_meV_per_atom": 211}, "measured": ["Measured at 298 K: a = 10.721 Å, b = 7.726 Å, c = 8.678 Å and β = 110.04° (Yin et al., CrystEngComm, 2015; COD 7220391). The relaxed volume is 1.7% smaller. In the measured cell, the relaxed fractional coordinates put the farthest atom 0.48 Å from its measured place."], "notes_on_the_results": {"notes": ["DFT reaches this structure both by itself and after a learned potential has taken the relaxation's first steps. No distortion of lower symmetry was looked for, except any that an order of spins or orbitals brings, so the crystal may be unstable against one.", "Through its 5 O and 1 N, Cd shares an edge with 1 Cd. That count leaves out C.", "The strongest bonds, judged by their lengths, form layers, and the shortest contact between those is H–H at 2.00 Å. Between atoms other than H it is C–C at 3.13 Å.", "No moments survive from a start with parallel spins.", "The band gap is indirect, from a point near k = (0.47, 0.42, −0.2) to a point near k = (0, 0.32, 0). At their nearest, the two edges' k-points lie 0.29 Å⁻¹ apart. The least direct gap lies at a point near k = (0.02, 0.36, −0.03). Here k is in the reciprocal axes of the conventional cell."]}, "run_times": {"relaxation_and_ground_state": ["The learned potential PET-MAD, first guess at the structure, which DFT may not use (64 atoms): 46 s on 4 vCPUs (AMD EPYC).", "r²SCAN+rVV10 single point, 2 runs (64 atoms, 18 k-points, spin-polarised): 9 to 22 s each on 16 vCPUs (AMD EPYC).", "r²SCAN+rVV10 relaxation, 4 runs (64 atoms): from 18 s (12 k-points, 5 steps) to 33 s (18 k-points, 12 steps) on 16 vCPUs, summing to 1.8 min.", "r²SCAN+rVV10 single point with band energies, 4 runs (64 atoms, 16 k-points): from 16 s (bands at 15 k-points) to 31 s (bands at 52 k-points) on 16 vCPUs (AMD EPYC), summing to 81 s.", "Together these used 61 vCPU-minutes."]}}